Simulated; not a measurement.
{"formula": "NaAlSiO4", "space_group": "Pca2_1", "property": "point defect", "of": {"defect": "P on Si's site", "site": ["Si", "4a", 0.0312, 0.4412, 0.6224]}, "method": {"name": "r²SCAN supercell at one k-point, searched from several starting structures in PBEsol, corrected for its size, and set against HSE06's band edges", "program": "VASP 6.6.1, with our DFT code for the band edges and the permittivity, and pydefect 0.10.1 for the correction"}, "notes": ["The remaining notes are on the crystal's structure and ground state.", "The gap in r²SCAN is typically 20 to 30% too narrow, by our tests."], "caution": "Some of these results are doubtful; see the notes after them.", "structure": {"cell": {"a": 10.259, "b": 5.16, "c": 13.999}, "sites": [["Na", "4a", 0.0243, 0.0487, 0], ["Na", "4a", 0.2123, 0.5582, 0.2476], ["Al", "4a", 0.0274, 0.9404, 0.7491], ["Al", "4a", 0.2203, 0.5472, -0.003], ["Si", "4a", 0.0312, 0.4412, 0.6224], ["Si", "4a", 0.2225, 0.0468, 0.3741], ["O", "4a", 0.0024, 0.856, 0.1515], ["O", "4a", -0.0075, 0.6241, 0.7124], ["O", "4a", 0.0575, 0.4882, 0.0296], ["O", "4a", 0.0708, 0.9875, 0.3482], ["O", "4a", 0.1837, 0.483, 0.5975], ["O", "4a", 0.1908, 0.9628, 0.7825], ["O", "4a", 0.2632, 0.8754, 0.4667], ["O", "4a", 0.2444, 0.3517, 0.3979]], "relaxed_in": "r²SCAN", "starting_structure": "a measured one from the Crystallography Open Database"}, "values": {"host_band_gap_eV": 6.52, "stable_charges": [1, 0], "further_charges_may_be_stable": true, "transition_levels": [{"charges": "+1/0", "above_valence_band_eV": null, "below_conduction_band_eV": null}], "formation_energy_with_fermi_level_at_valence_band_top_eV": {"+1": -3.56, "0": null, "-1": 8.05}, "formation_energy_with_fermi_level_in_mid_gap_eV": -0.3, "growth_for_these_energies": {"favours_the_defect": "most", "chemical_potentials_from_elements_at_0_K_eV": {"P": -0.03, "Si": -1.89}, "in_equilibrium_with": ["solid NaAlSi₂O₆ from the Materials Project", "solid Al₂O₃ from the Materials Project", "solid NaP₇ from the Materials Project", "solid Na₃Al(PO₄)₂ (structure by analogy)"]}, "unpaired_electrons": {"+1": 0, "0": 1}}, "ground_state": {"method": "r²SCAN", "program": "our DFT code", "energy_above_hull_meV_per_atom": 0, "magnetic_order": "none"}, "notes_on_the_results": {"notes": ["Charges from +1 to −1 were calculated, in a supercell of 112 atoms whose images lie 10.3 Å apart. There, at one mean-value k-point, away from Γ, VASP relaxed 13 defect structures with PBEsol, and then, with r²SCAN, the best at each charge that the defect held. A relaxation stops, often at its first step in the second functional, once it is predicted to gain under 4 meV more in the first or 8 meV in the second, and that gain is counted. One that runs out of steps may have up to 50 meV left. The size correction (after Kumagai and Oba) uses a static permittivity of 4.6 to 5.6 by axis. Of two sites it is on the one that is lowest at a charge of +1, by 0.03 eV in PBEsol. Its other charges were started only there, and on another site its levels may differ.", "Aligned by the mean electrostatic potential, HSE06's valence-band top lies 0.84 eV below r²SCAN's, and its conduction-band bottom 0.26 eV above r²SCAN's, whose gap is 5.42 eV with the supercell's settings. Unless it is said below, a deep level stays put while those edges move, so its depth changes by that edge's shift.", "It isn't known whether the defect can turn negative.", "At a charge of +1, it has 4 O at 1.54 Å, where Si had 4 O at 1.62 Å. At a charge of 0 the defect has the localised electron. 32% of its orbital is on one P, with 53% in all on two O nearby. The P's 4 bonds to O, of 1.54 Å, lengthen by between 0.05 and 0.16 Å. The P moves 0.29 Å relative to those neighbours.", "At a charge of −1 it or the atoms near it can rearrange, but the best such structure that was found misses being stable by 0.05 eV where it comes nearest: it has 4 O at 1.65 to 1.86 Å, where Si had 4 O at 1.62 Å, and lies 0.3 Å off the site, and one O atom has moved 1.0 Å off its site.", "The following capture's numbers are only for information, and aren't settled, since the energy of one of its two charges isn't. At a charge of 0 the defect can capture a hole from the valence-band top, which frees 5.04 eV. The atoms then move, by 4.8 amu^½ Å in mass-weighted distance, and give 3.54 eV to phonons, so the emission peaks at 1.51 eV. Of that relaxation, 0.41 eV is the correction for the cell's size, mostly for the ions' polarisation beyond it. The motion and its forces are only those within the cell. By the forces that set off that motion, the phonons' mean energy is 62 meV, and so the Huang–Rhys factor is 57. That makes the band 1.10 eV wide at half its height in the cold, and 1.21 eV at 300 K. The two states' parabolas cross 0.16 eV up, which is the classical barrier to capture without light. Any error in HSE06's gap passes into these energies.", "At a charge of 0 the electron is loosely trapped. In our tests such ones came out up to 1.1 eV deeper than in HSE06, so that charge's energy and levels aren't settled.", "These numbers aren't settled, and are only for information. With the Fermi level at the valence-band top, the formation energy came out at 1.49 eV at a charge of 0. A localised carrier's energy is from an orbital of the distorted cell without it, and moves with its band edge from r²SCAN to HSE06. Counted from the valence-band top, the runs put the level (+1/0) at 5.04 eV.", "O₂ is taken as no richer than at 1000 K and 1 bar, and all else is at 0 K. With the Fermi level less than 3.56 eV above the valence-band top its energy is below zero, so it would form until it had pushed the Fermi level back.", "Only the nearest neighbours are listed, so longer bonds may be left out. HSE06 often makes so wide a gap too narrow, by a few tenths of an eV or, in the widest, by over 2 eV, so levels may lie further from one edge or both than is given, and one just inside the true gap may be missed. The edges' error also passes into the formation energies of charged states, and of those with a shallow or localised carrier."], "on_the_method": {"known_error": "Twenty donors' levels were 0.15 eV from measured ones on average, but the seven deeper than 0.1 eV were 0.4 off and the worst 1.4; formation energies were 0.5 eV off for Schottky and Frenkel pairs, nearly all in halides, and a like calculation of neutral oxygen vacancies was 0.8 eV off."}}, "run_times": {"this_property": ["Our DFT code, r²SCAN single point (56 atoms, 16 k-points): 35 s on 4 vCPUs (AMD EPYC).", "Our DFT code, HSE06 single point (56 atoms, 8 k-points): 2.1 min on 32 vCPUs (AMD EPYC).", "Our DFT code, r²SCAN single point with band energies (56 atoms, 32 k-points, bands at 4 k-points): 24 s on 16 vCPUs (AMD EPYC).", "Our DFT code, r²SCAN DFPT Γ-point phonons, permittivity and Born charges with their ground state (56 atoms, 16 k-points, further k-points of its own for the field's response): 3.6 min on 16 vCPUs (AMD EPYC).", "pydefect, finite-size charge corrections, 15 runs: 2 to 4 s each on 4 vCPUs, summing to 43 s.", "Its runs, timed or not, include those on the perfect crystal, and any on an element, but not those behind its hull of competing phases."]}}